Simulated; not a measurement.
{"formula": "Sc2RuB6", "space_group": "Pbam", "property": "orbital make-up of the electronic states", "method": {"name": "r²SCAN, with Löwdin's projections of the states", "program": "our DFT code", "known_error": "In our tests on 61 crystals, our DFT code and VASP agreed within 0.05 eV on a centre and 1 point on a share nine times in ten, but another choice of orbitals often changes a share by 10 to 60% of itself, and typically moves a centre by 0.1 eV, or by 0.3 for an early metal's d and 0.7 for a metal's p."}, "notes": ["Our DFT code projects the states on free atoms' orbitals, made orthogonal by Löwdin's method, and our own script averages over energy, so counts and shares are approximate.", "A shell's centre is the mean energy of the middle 80% of its filled states, over all its element's atoms, and its marks are the means around their 10% and 90% points. Its count includes its share of the bonds, so a formally empty shell has one too.", "Energies are from the Fermi level, and states are counted down to −12 eV, or −17 for Sc 3d and B 2p. A shell may have gaps between its marks, so its centre is a mean and needn't be a level. Weight in a distant band can pull a mark far out, and the centre too.", "Densities of states are of both spins, and are converged to about 5%, except beside narrow peaks and in dips. Those at the Fermi level are averaged over about 0.1 eV, so beside a steep edge they take in its tail.", "The rest of the states lies in shells that aren't named, such as most elements' outer s, or in no orbital, as between the atoms. Most metals' empty p shells aren't projected on, so their neighbours' counts and shares take in part of that weight.", "The d shell of Sc is wide enough to take in part of the neighbours' states, so its weight in the filled states and at the Fermi level can be too high."], "structure": {"cell": {"a": 8.848, "b": 11.155, "c": 3.477}, "sites": [["Sc", "4g", 0.056, 0.1269, 0], ["Sc", "4g", 0.1821, 0.4144, 0], ["Ru", "4g", 0.1385, 0.6797, 0], ["B", "4h", 0.0204, 0.2872, 0.5], ["B", "4h", 0.0535, 0.565, 0.5], ["B", "4h", 0.1028, 0.9718, 0.5], ["B", "4h", 0.1299, 0.8175, 0.5], ["B", "4h", 0.2065, 0.2359, 0.5], ["B", "4h", 0.2486, 0.0787, 0.5]], "relaxed_in": "r²SCAN", "starting_structure": "a calculated one from the Open Quantum Materials Database"}, "values": {"filled_shells": {"Sc 3d": {"electrons_per_atom": 1.8, "centre_eV": -3.55, "lower_mark_eV": -8.7, "upper_mark_eV": -1.1}, "Ru 4d": {"electrons_per_atom": 7.0, "centre_eV": -3.69, "lower_mark_eV": -7.4, "upper_mark_eV": -1.5}, "B 2p": {"electrons_per_atom": 2.6, "centre_eV": -4.82, "lower_mark_eV": -9.6, "upper_mark_eV": -1.9}}, "states_at_the_fermi_level_per_eV_per_atom": 0.1, "mean_states_per_eV_per_atom_in_ranges_from_the_fermi_level": {"−1.5 to 0 eV": 0.15, "−0.3 to 0 eV": 0.089, "0 to 0.3 eV": 0.2, "0 to 1.5 eV": 0.27}, "shares_at_the_fermi_level_percent": {"Sc 3d": 50, "B 2p": 26, "Ru 4d": 20, "the rest": 4}, "states_at_the_fermi_level_per_eV_per_atom_of_its_element": {"Sc 3d": 0.23, "Ru 4d": 0.18, "B 2p": 0.038}}, "ground_state": {"method": "r²SCAN", "program": "our DFT code", "energy_above_hull_meV_per_atom": 0, "magnetic_order": "none"}, "notes_on_the_results": {"notes": ["Within 1.5 eV of the Fermi level the density of states, per eV and atom and averaged over about 0.1 eV, is highest (0.36) at +1.45 eV. Within 1.5 eV of the Fermi level it is lowest (0.074) at −0.55 eV."]}, "run_times": {"this_property": ["Our DFT code, r²SCAN single point with density of states (36 atoms, 160 k-points, 912-point k-mesh for the density of states): 60 s on 16 vCPUs (AMD EPYC)."]}}